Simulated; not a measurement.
{"formula": "YbTi(PO4)2", "space_group": "C2/m", "property": "plasma frequency and Fermi velocity", "method": {"name": "r²SCAN+U (U = 1.4 eV on Ti)", "program": "The DFT code and BoltzTraP2 26.3.1", "known_error": "In our tests on 28 metals, its plasma frequencies missed the measured ones by 13% in the median and were mostly too high, most of all in the magnets Fe and FeSn, at 1.7 and 2.6 times the measured."}, "notes": ["BoltzTraP2 interpolated the bands from 1050 irreducible k-points. The sums over the Fermi surface are at 300 K, without spin–orbit coupling. The plasma frequency is Drude's, unscreened. All electrons are taken to have one mean free path λ, which isn't calculated. Correlations that make electrons heavier are left out.", "These figures depend on the U, and this method can leave a real Mott insulator metallic.", "These are the figures of the magnetic order that is given, and can change much with that order.", "The remaining notes are on the crystal's structure and ground state.", "r²SCAN binds trivalent Yb too weakly, by about 0.6 eV for each Yb atom beyond its usual error, and divalent YbCl₂ by 0.4, in our tests against measurement. It also puts Yb's filled 4f levels too high, which narrows the gap of a compound of divalent Yb or closes it.", "r²SCAN+U can choose the wrong magnetic order, or give one to a crystal that really has none."], "caution": "Some of these results are doubtful; see the notes after them.", "structure": {"cell": {"a": 7.967, "b": 5.296, "c": 6.867, "beta": 91.84}, "sites": [["Yb", "2a", 0, 0, 0], ["Ti", "2c", 0, 0, 0.5], ["P", "4i", 0.3599, 0, 0.7339], ["O", "4i", 0.237, 0, 0.5587], ["O", "4i", 0.2773, 0, 0.9289], ["O", "8j", 0.0291, 0.2586, 0.2787]], "relaxed_in": "r²SCAN+U (U = 1.4 eV on Ti)", "starting_structure": "a calculated one from the Alexandria database"}, "values": {"plasma_frequency_eV": 0.48, "rms_fermi_velocity_1e5_m_per_s": 0.6, "resistivity_times_mean_free_path_1e-16_ohm_m2": 145, "lowest_plasma_frequency_eV": 0.06, "highest_plasma_frequency_eV": 0.71, "resistivity_times_mean_free_path_along_best_axis_1e-16_ohm_m2": 64.2, "resistivity_times_mean_free_path_along_worst_axis_1e-16_ohm_m2": null, "spin_polarisation_of_current_percent": 100}, "ground_state": {"method": "r²SCAN+U", "program": "dft", "energy_above_hull_meV_per_atom": 14, "magnetic_order": "ferrimagnetic", "kind_of_order_is_decided_in_this_method": false}, "notes_on_the_results": {"notes": ["The plasma frequency is 0.71 eV along c, 0.43 along b and 0.06 normal to the bc plane, with a root mean square of 0.48.", "The resistivity times λ is 64.2 × 10⁻¹⁶ Ω m² along c, 201 along b and 5400 normal to the bc plane, with a harmonic mean of 145. A product of over 999 isn't given as a value, since it is only rough, and the k-mesh's noise can make it far too low.", "The mean plasma frequency is 0.00 eV for the spin of the positive moments and 0.48 eV for the spin of the negative moments, which add in squares. In these sums the two spins have 0.00 and 0.30 states per eV and atom. With one relaxation time, the current's spin polarisation is 100%, in favour of the spin of the negative moments.", "A plasma frequency under 0.2 eV may be mostly the k-mesh's noise.", "The remaining notes are on the crystal's structure and ground state.", "The ground state's Fermi level lies about 0.3 eV above a gap of about 0.3 eV, with 1 electron between them for every 12 atoms, and about 0.3 eV below a gap of about 1.2 eV, with 1 hole between them for every 12 atoms.", "The crystal comes out as a metal with its U, which suits insulators: a U favours moments, and an order of charges or orbitals that would open a gap can be missed."]}, "run_times": {"this_property": ["r²SCAN+U single point with band energies, 6 runs (12 atoms, 588 k-points, spin-polarised): from 5.4 min (bands at 134 k-points) to 22 min (bands at 525 k-points) on 16 vCPUs (Intel Xeon), summing to 71 min.", "BoltzTraP2, band interpolation and Boltzmann transport, 3 runs (12 atoms, 2 bands): from 3 s (134 irreducible k-points) to 4 s (1,050 irreducible k-points) on 4 vCPUs, summing to 10 s.", "Together these used 19 vCPU-hours."]}}